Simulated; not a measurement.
{"film": "amorphous In–Ga–Zn oxide (In:Ga:Zn = 3:1:2)", "defect": "one added H", "method": "Plane-wave PAW DFT in VASP 6.6.1, with the potentials In_d, Ga_d_GW, Zn, O and H, at 450 eV, in a periodic amorphous cell of about 72 metal atoms, made self-consistent at the one k-point (¼, ¼, ¼). Each run begins with a rough one in PBEsol, which in a charged cell gives a BRMIX warning, as it starts from neutral atoms. Every run is a single point at a structure that r²SCAN relaxed in our DFT code, in a cell that a learned potential had quenched. A defect's structure is a minimum from a search about one site. It needn't be the lowest there, nor its charge the stable one. The cell has one defect for about 100 O, and a uniform background cancels any charge. Its O are matched to the perfect film's by the least movement, which also names any vacant site, and a distance from the defect is from the nearest of that site and its H. r²SCAN and LAK are meta-GGAs, and HSE06 is a screened hybrid. A quadrupole coupling, as NMR sees it, is C_Q = eQV_zz/h, where V_zz is the largest principal value in size of the electric field gradient at the nucleus, with the atoms at rest and no spin. η is that tensor's asymmetry, from 0 to 1, and near 1 the sign of C_Q means little. Q is 2.85783 for ²H, −25.58 for ¹⁷O, 772 for ¹¹⁵In, 107 for ⁷¹Ga and 122 for ⁶⁷Zn, in mb (Pyykkö, Mol. Phys. 116, 1328, 2018), the last good to 8%. The cores are frozen, so their polarisation is left out. The atoms described are any H, any hydroxyl's O, the nearest metal to any H on metal and, where electrons are trapped, the nearby metal or pair of metals whose spheres gain most s electrons in r²SCAN. Beside an H, those must also match the metals that hold the electrons in our DFT code. If that leaves no O or no metal, the most changed one is added, which is that within 4 Å whose 1s level the defect moves most, up or down. In, Ga and Zn count as bonded to O within 2.65, 2.35 and 2.5 Å, and to H within 2.45, 2.2 and 2.25, and H to O within 1.3.", "film's_making": "The film is modelled by 7 cubic, periodic and stoichiometric cells of 168 atoms, with no surface and no hydrogen of their own. A learned potential cooled each from a melt, at 10 K/ps from 1,900 to 700 K, at no pressure. 1 more of this film's cells was dropped for beginning to crystallise. r²SCAN relaxed the cells to zero pressure, though a cube keeps a shear stress of about 1 GPa, and aged them: it put a vacancy (neutral, and +2) or a proton at each O, or a hydride beside each metal atom, relaxed, undid that and relaxed again, and kept any form that was over 0.04 eV lower with no O–O or metal–metal bond. A wider search can still find lower ones. A sputtered or ALD film isn't made so, and its structure may differ.", "known_errors": "Against PySCF's r²SCAN with all electrons in 11 small molecules, the gradients at In, Ga and Zn were on average 10 to 12% too small with the usual potentials, and 2 to 4% with semicore ones, which free the next s and p shells. With either they were about 4% too small at O, and 3% too large at H. In four cells of amorphous InGaZnO₄, semicore potentials raised In's by 10%, Ga's by 9% and Zn's by 4%. No value here is corrected for that. In five defects' cells with the usual potentials, a cutoff of 600 eV or four k-points moved an element's in r²SCAN by under 1% on average. No larger cell was tried, and no second code has repeated a film.", "lab_check": "Against seven measured couplings of Zn, Ga and O in crystalline oxides and hydroxides, r²SCAN's median miss was 20%, which misses our bar of 15%, LAK's 20% and HSE06's 18%. r²SCAN's were 20 to 26% too small at three Ga, 43% at the one Zn, and up to 17% too large at three O. With semicore potentials, which we tried afterwards, its median miss was 18%. We found none at In or H, or in a film.", "series": "Quadrupole couplings: added H atoms in amorphous In–Ga–Zn oxide (In:Ga:Zn = 3:1:2)", "cell": {"name": "cell 3, site 132", "atoms_with_no_defect": "In36 Ga12 Zn24 O96", "side_Å": 13.04, "film's_density_g/cm³": 6.19}, "charge": "+1", "hydrogen_is": "a hydroxyl", "atoms_within_4_Å_of_the_defect_or_described_below,_by_their_numbers_in_this_cell,_xyz_in_Å": "H 168: 0.00 0.00 0.00; O 81: -0.71 -0.05 -0.69; O 157: 1.16 0.20 1.19; Zn 54: -2.00 1.14 0.22; Zn 52: 1.04 -1.74 1.13; In 21: 0.86 0.09 -2.42; O 105: -0.49 2.72 0.38; In 9: 0.20 1.77 2.24; In 33: -1.41 -2.06 -1.58; O 132: 0.08 -2.96 -0.25; O 126: 2.60 -0.40 -1.44; O 115: -0.41 -2.08 2.47; O 89: -2.26 0.43 2.34; O 102: 0.12 1.96 -2.77; O 85: -0.42 -1.34 -3.18; In 0: 3.11 1.02 1.39; Zn 70: 0.11 3.32 -1.40; O 161: -2.73 -2.54 -0.07; O 129: 2.88 -2.30 0.76; Ga 43: -1.35 -0.81 3.43; Ga 37: 2.98 -2.20 -1.11; O 154: -3.91 0.26 -0.21", "nuclei": [{"nucleus": "²H of atom 168", "is": "a hydroxyl's H", "neighbours_(and_how_many_O_each_metal_has)": "nearest O at 0.998 and 1.67 Å; its O has Zn at 1.97 Å (5 O), In at 2.31 Å (5 O), In at 2.34 Å (5 O)", "C_Q_MHz": {"r²SCAN": 0.199, "LAK": 0.197, "HSE06": 0.199}, "η": {"r²SCAN": 0.09, "LAK": 0.09, "HSE06": 0.09}}, {"nucleus": "¹⁷O of atom 81", "is": "a hydroxyl's O", "neighbours_(and_how_many_O_each_metal_has)": "Zn at 1.97 Å (5 O), In at 2.31 Å (5 O), In at 2.34 Å (5 O); H at 0.998 Å", "from_the_defect_Å": 1.0, "in_the_perfect_film": "Zn at 1.86 Å (3 O), In at 2.17 Å (5 O), In at 2.21 Å (5 O), Zn at 2.35 Å (5 O)", "moved_from_there_Å": 0.21, "in_the_perfect_film_in_r²SCAN": {"C_Q_MHz": -3.16, "η": 0.65}, "C_Q_MHz": {"r²SCAN": 4.77, "LAK": -4.78, "HSE06": 4.83}, "η": {"r²SCAN": 0.87, "LAK": 1.0, "HSE06": 0.85}}, {"nucleus": "⁶⁷Zn of atom 52", "is": "the most changed metal within 4 Å", "neighbours": "O at 1.95, 1.96, 2.00 and 2.08 Å; nearest metal Zn at 2.97 Å", "from_the_defect_Å": 2.32, "in_the_perfect_film": "O at 1.90, 2.03, 2.09, 2.19 and 2.35 Å; nearest metal Ga at 2.98 Å", "moved_from_there_Å": 0.55, "in_the_perfect_film_in_r²SCAN": {"C_Q_MHz": -27.5, "η": 0.28}, "C_Q_MHz": {"r²SCAN": 27.6, "LAK": 28.1, "HSE06": 27.8}, "η": {"r²SCAN": 0.19, "LAK": 0.19, "HSE06": 0.2}}], "other_atoms_within_4_Å": {"columns": "the atom (and its neighbours), its distance from the defect in Å, C_Q in MHz in the perfect film in r²SCAN, the same here in r²SCAN, LAK and HSE06, and η here in r²SCAN", "rows": ["O 157 (In2Zn) 1.67 5.88 4.47 4.08 4.74 0.19", "Zn 54 (5 O, was 3 O) 2.31 -44.7 31.1 31.7 31.3 0.89", "In 21 (5 O) 2.57 174 258 257 272 0.34", "O 105 (InGaZn2) 2.79 -2.64 -2.67 -2.42 -2.84 0.87", "In 9 (5 O) 2.86 -294 -240 -239 -253 0.89", "In 33 (5 O) 2.96 374 -405 -402 -428 0.81", "O 132 (In2Zn2) 2.97 -2.13 -2.10 -2.03 -2.08 0.49", "O 126 (In2Ga) 3.00 5.13 4.88 4.65 5.06 0.37", "O 115 (InGaZn2) 3.25 -2.77 -2.84 -2.66 -3.00 0.60", "O 89 (In2GaZn, was In2Ga) 3.28 1.93 2.02 1.79 2.20 0.68", "O 102 (InGaZn) 3.39 5.18 5.45 5.00 5.63 0.15", "O 85 (In3) 3.48 4.14 4.40 3.90 4.73 0.66", "In 0 (5 O) 3.55 -283 277 272 295 0.92", "Zn 70 (4 O) 3.60 21.0 22.6 23.0 23.0 0.64", "O 161 (In3Zn) 3.73 -2.75 -2.70 -2.59 -2.80 0.72", "O 129 (InGaZn2) 3.76 -3.81 3.75 3.46 3.96 0.67", "Ga 43 (4 O) 3.77 14.3 14.0 14.1 14.6 0.92", "Ga 37 (4 O) 3.87 -14.5 -15.6 -15.8 -16.5 0.70", "O 154 (In2Zn2, was In2Zn) 3.93 3.05 -2.51 -2.37 -2.68 0.57"]}, "run_times": ["r²SCAN ground state, with core levels and field gradients, in VASP, 2 runs (168 to 169 atoms): 530 to 759 s each on 16 vCPUs (AMD EPYC, Intel Xeon).", "LAK ground state, with core levels and field gradients, in VASP (169 atoms): 984 s on 16 vCPUs (Intel Xeon).", "HSE06 ground state, with core levels and field gradients, in VASP (169 atoms): 3,762 s on 16 vCPUs (AMD EPYC)."]}